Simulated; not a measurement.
{"material": "HfO2 with Nb on 12.5% of the cation sites and N on 6.25% of the anion sites, stress-free", "wanted": "its permittivity, stiffness and piezoelectric constants", "series": ["Fluorite oxides with 4 Nb on cation sites and 4 N on anion sites, in a cell of 32 formula units, stress-free: the host changes", "HfO2 with n Nb on cation sites and n N on anion sites, in a cell of 32 formula units, stress-free: the number n changes", "HfO2 with 4 X on cation sites and 4 N on anion sites, in a cell of 32 formula units, stress-free: the element X changes"], "method": "Plane-wave PAW DFT in our DFT code, at 0 K, in a neutral periodic cell of 32 formula units, Hf28Nb4O60N4, with a smooth cutoff centred at 570 eV (510 in HSE06). Structures were searched with the learned potential PET-MAD, and relaxed on the forces of r²SCAN+rVV10. The cations are in one fixed quasi-random arrangement. Vacancies and guest anions are on the lowest sites that a search of each stress-free phase found. The search for the tetragonal phase leans against forms in which Hf and Zr lose their eighth bond, so such a form can lie lower. The cell's edges are relaxed and its angles held, but for the monoclinic one. Values in r²SCAN, PBEsol, LDA and HSE06 are each relaxed again in that functional, on its own lattice. Gaps are between the last filled and the first empty level on four k-points that include Γ, after a search for lower electronic states. Optical permittivities and Born charges are by perturbation theory, on k-points that our DFT code refines. The ions' harmonic response, the stiffness and the Berry phases are by finite differences on the k-point (¼, ¼, ¼), and in HSE06 on those four points.", "definitions": "Permittivities are relative and at fixed strain, stiffnesses are at fixed field, and piezoelectric constants are the proper ones. All are those of one domain, with no part from moving walls, hopping defects or a change of phase. Axes 1, 2 and 3 are x, y and z, which lie along or near each cell's a, b and c. In the polar phase a is the long axis, and c points along the polarisation as counted from the fluorite structure. The tetragonal phase has a cell like the fluorite's, and its fourfold axis is that of its largest shift, which is usually a. d33f is along c, with the plane across it clamped. A mean is a third of the trace. The effective polar frequency is that at which one vibration with all the Born charges' strength would give the ions' part of the permittivity. The shifts are means along axis 3, for a field or a strain along it, and linearity is tested only there. Coordinations are Hoppe's effective ones.", "known_errors": ["Mean errors of r²SCAN+rVV10 against measurements at room temperature, with marks that were set beforehand: monoclinic and polar fluorites' static permittivity, 17% on 4 values (mark 25%); bulk yttria-stabilised zirconia's static permittivity, 21% on 4 values (mark 20%) and 44% on 1 change with doping, which misses; doped tetragonal and cubic films' static permittivity, 41% on 6 values (mark 25%), which misses; yttria-stabilised zirconia's optical permittivity, 9% on 1 value (mark 10%).", "For HfO2 and its alloys alone, the sizes were off by these amounts: static permittivity −31 to +145% (8 values).", "For ZrO2 and its alloys alone, the sizes were off by these amounts: static permittivity −11 to +27% (6 values); optical permittivity +9% (1 value).", "Laboratories differ by up to about half on these permittivities. Stiffnesses, piezoelectric constants, strained films and uncompensated vacancies weren't checked against measurements.", "Against denser k-meshes, in one or two doped cells, the semilocal permittivities, stiffnesses and e33 moved by 0.2% at most, and the shears' e by under 2%, but the one k-point splits tetragonal HfO2's two equal principal values by up to 6%.", "In 16 polar cells VASP, along our DFT code's patterns of shifts, differed on average by 2.9% in the ions' part of ε33, 3.7% in e33 and 0.6% in C33.", "In 3 doped hafnias, the standard deviation between two or three quasi-random arrangements was 0 to 2% in the monoclinic phase's mean static permittivity, 1 to 5% in the polar one's, 18 to 39% in the tetragonal one's and 7 to 43% in e33.", "In 5 doped zirconias, the standard deviation between two or three quasi-random arrangements was 0 to 1% in the monoclinic phase's mean static permittivity, 1 to 10% in the polar one's, 2 to 7% in the tetragonal one's and 3 to 32% in e33."], "doubts": ["Some of these results are doubtful; see the notes after them."], "phases": {"polar orthorhombic (Pca2₁)": {"mean_static_permittivity": {"r²SCAN+rVV10": 23.4, "r²SCAN": 24.3, "PBEsol": 24.8, "LDA": 23.3, "HSE06": 23.4}, "static_permittivity_11_22_33": {"r²SCAN+rVV10": [20.8, 25.2, 24.2], "r²SCAN": [21.3, 26.3, 25.2], "PBEsol": [22.2, 27.3, 25.0], "LDA": [21.1, 25.6, 23.2], "HSE06": [20.4, 25.3, 24.6]}, "mean_optical_permittivity": {"r²SCAN+rVV10": 5.19, "r²SCAN": 5.16, "PBEsol": 5.66, "LDA": 5.68, "HSE06": 4.81}, "e33_C_per_m2": {"r²SCAN+rVV10": -1.21, "r²SCAN": -1.12, "PBEsol": -1.14, "LDA": -1.26, "HSE06": -1.17}, "e31_C_per_m2": {"r²SCAN+rVV10": -1.86, "r²SCAN": -2.21, "PBEsol": -1.75, "LDA": -1.4, "HSE06": -2.28}, "e32_C_per_m2": {"r²SCAN+rVV10": -1.53, "r²SCAN": -1.58, "PBEsol": -1.45, "LDA": -1.36, "HSE06": -1.55}, "e15_C_per_m2": {"r²SCAN+rVV10": -0.37, "r²SCAN": -0.44, "PBEsol": -0.36, "LDA": -0.28, "HSE06": -0.46}, "e24_C_per_m2": {"r²SCAN+rVV10": 0.68, "r²SCAN": 0.68, "PBEsol": 0.71, "LDA": 0.72, "HSE06": 0.6}, "d33_pm_per_V": {"r²SCAN+rVV10": -1.3, "r²SCAN": -0.8, "PBEsol": -1.2, "LDA": -1.7, "HSE06": -1.0}, "d31_pm_per_V": {"r²SCAN+rVV10": -3.5, "r²SCAN": -4.9, "PBEsol": -3.4, "LDA": -2.0, "HSE06": -5.3}, "d32_pm_per_V": {"r²SCAN+rVV10": -2.0, "r²SCAN": -1.9, "PBEsol": -1.9, "LDA": -1.8, "HSE06": -1.6}, "d15_pm_per_V": {"r²SCAN+rVV10": -3.8, "r²SCAN": -4.9, "PBEsol": -4.0, "LDA": -2.8, "HSE06": -5.2}, "d24_pm_per_V": {"r²SCAN+rVV10": 7.1, "r²SCAN": 7.2, "PBEsol": 8.0, "LDA": 7.7, "HSE06": 6.2}, "d33f_pm_per_V": {"r²SCAN+rVV10": -2.91, "r²SCAN": -2.68, "PBEsol": -2.86, "LDA": -3.03, "HSE06": -2.78}, "C11_C22_C33_GPa": {"r²SCAN+rVV10": [406, 422, 418], "r²SCAN": [377, 419, 417], "PBEsol": [391, 403, 399], "LDA": [434, 424, 416], "HSE06": [369, 426, 423]}, "C23_C13_C12_GPa": {"r²SCAN+rVV10": [139, 118, 152], "r²SCAN": [137, 107, 139], "PBEsol": [136, 118, 150], "LDA": [147, 137, 171], "HSE06": [137, 102, 136]}, "C44_C55_C66_GPa": {"r²SCAN+rVV10": [95, 96, 139], "r²SCAN": [94, 90, 133], "PBEsol": [88, 90, 131], "LDA": [93, 99, 142], "HSE06": [96, 88, 132]}, "Hill_bulk_and_shear_moduli_GPa": {"r²SCAN+rVV10": [229, 120], "r²SCAN": [219, 116], "PBEsol": [222, 112], "LDA": [242, 120], "HSE06": [218, 117]}, "gap_eV": {"r²SCAN+rVV10": 2.99, "r²SCAN": 3.0, "PBEsol": 2.63, "LDA": 2.64, "HSE06": 3.98}, "lattice_constants_A": {"r²SCAN+rVV10": [5.224, 5.001, 5.038], "r²SCAN": [5.241, 5.012, 5.054], "PBEsol": [5.219, 4.999, 5.035], "LDA": [5.173, 4.96, 4.991], "HSE06": [5.236, 5.013, 5.052]}, "what_explains_them_in_r²SCAN+rVV10": {"volume_per_cation_site_A3": 32.9, "density_g_per_cm3": 10.07, "by_element": {"Nb": {"coordination": 6.5, "bond_A": 2.07, "bader_charge_e": 2.76, "mean_born_charge_e": 5.99, "shift_against_O_pm_per_MV_per_cm": 0.85, "shift_against_O_pm_per_percent_of_strain": -0.77}, "Hf": {"coordination": 6.8, "bond_A": 2.132, "bader_charge_e": 2.72, "mean_born_charge_e": 5.28, "shift_against_O_pm_per_MV_per_cm": 0.74, "shift_against_O_pm_per_percent_of_strain": -0.99}, "O": {"coordination": 3.4, "bond_A": 2.124, "bader_charge_e": -1.35, "mean_born_charge_e": -2.65}, "N": {"coordination": 3.7, "bond_A": 2.092, "bader_charge_e": -1.56, "mean_born_charge_e": -3.13, "shift_against_O_pm_per_MV_per_cm": 0.4, "shift_against_O_pm_per_percent_of_strain": -0.72}}, "largest_shear_stress_that_the_held_shape_leaves_GPa": 0.4, "anions'_mean_polar_shift_A": 0.287, "vacancies'_and_guest_anions'_sites": [{"what": "N", "bonded_sites": ["Hf", "Hf", "Hf", "Nb"], "nearest_dopant_A": 2.1}, {"what": "N", "bonded_sites": ["Hf", "Hf", "Nb", "Nb"], "nearest_dopant_A": 2.1}, {"what": "N", "bonded_sites": ["Hf", "Hf", "Nb", "Nb"], "nearest_dopant_A": 2.1}, {"what": "N", "bonded_sites": ["Hf", "Hf", "Nb", "Nb"], "nearest_dopant_A": 2.2}], "effective_polar_frequency_per_cm": 312, "ions'_part_of_the_permittivity_33": {"linear": 19.1, "between fields of ±1 MV/cm": 19.1}, "with_the_ions_clamped": {"e33_C_per_m2": 0.63, "C33_GPa": 462}, "ions'_part_of_e33_C_per_m2": {"linear": -1.85, "between strains of ±0.5%": -1.85}}}, "tetragonal (P4₂/nmc)": {"mean_static_permittivity": {"r²SCAN+rVV10": 48.5, "r²SCAN": 44.2, "PBEsol": 45.3, "LDA": 54.6, "HSE06": 40.1}, "static_permittivity's_principal_values": {"r²SCAN+rVV10": [18.3, 61.9, 65.3], "r²SCAN": [18.5, 52.6, 61.3], "PBEsol": [19.9, 56.1, 60.1], "LDA": [19.6, 62.8, 81.5], "HSE06": [18.8, 47.0, 54.6]}, "mean_optical_permittivity": {"r²SCAN+rVV10": 5.13, "r²SCAN": 5.09, "PBEsol": 5.59, "LDA": 5.64, "HSE06": 4.76}, "Hill_bulk_and_shear_moduli_GPa": {"r²SCAN+rVV10": [179, 48]}, "gap_eV": {"r²SCAN+rVV10": 3.45, "r²SCAN": 3.44, "PBEsol": 3.08, "LDA": 3.09, "HSE06": 4.48}, "lattice_constants_A": {"r²SCAN+rVV10": [5.198, 5.048, 5.047], "r²SCAN": [5.228, 5.066, 5.057], "PBEsol": [5.189, 5.052, 5.043], "LDA": [5.124, 5.005, 5.005], "HSE06": [5.224, 5.065, 5.055]}, "share_of_Hf_and_Zr_with_eight_bonds_of_those_that_vacancies_allow": {"r²SCAN+rVV10": 0.68, "r²SCAN": 0.61, "PBEsol": 0.64, "LDA": 0.79, "HSE06": 0.61}, "what_explains_them_in_r²SCAN+rVV10": {"volume_per_cation_site_A3": 33.11, "density_g_per_cm3": 10.008, "by_element": {"Nb": {"coordination": 4.6, "bond_A": 1.962, "bader_charge_e": 2.72, "mean_born_charge_e": 5.89, "shift_against_O_pm_per_MV_per_cm": 2.39}, "Hf": {"coordination": 6.6, "bond_A": 2.135, "bader_charge_e": 2.73, "mean_born_charge_e": 5.34, "shift_against_O_pm_per_MV_per_cm": 2.76}, "O": {"coordination": 3.2, "bond_A": 2.119, "bader_charge_e": -1.35, "mean_born_charge_e": -2.67}, "N": {"coordination": 2.6, "bond_A": 2.016, "bader_charge_e": -1.57, "mean_born_charge_e": -3.13, "shift_against_O_pm_per_MV_per_cm": 0.5}}, "largest_shear_stress_that_the_held_shape_leaves_GPa": 0.7, "anions'_mean_tetragonal_shift_along_a_b_c_A": [0.3, 0.0, 0.02], "vacancies'_and_guest_anions'_sites": [{"what": "N", "bonded_sites": ["Hf", "Hf", "Hf", "Nb"], "nearest_dopant_A": 2.1}, {"what": "N", "bonded_sites": ["Hf", "Hf", "Hf", "Nb"], "nearest_dopant_A": 2.1}, {"what": "N", "bonded_sites": ["Hf", "Hf", "Nb", "Nb"], "nearest_dopant_A": 2.1}, {"what": "N", "bonded_sites": ["Hf", "Hf", "Hf", "Nb"], "nearest_dopant_A": 2.1}], "effective_polar_frequency_per_cm": 202, "ions'_part_of_the_permittivity_33": {"linear": 57.2, "between fields of ±1 MV/cm": 65.3}}}, "monoclinic (P2₁/c)": {"mean_static_permittivity": {"r²SCAN+rVV10": 19.6, "r²SCAN": 20.0, "PBEsol": 20.6, "LDA": 19.5, "HSE06": 19.3}, "static_permittivity's_principal_values": {"r²SCAN+rVV10": [15.5, 21.1, 22.3], "r²SCAN": [15.9, 21.5, 22.8], "PBEsol": [16.3, 22.1, 23.3], "LDA": [15.5, 21.1, 22.1], "HSE06": [15.5, 20.5, 21.9]}, "mean_optical_permittivity": {"r²SCAN+rVV10": 5.03, "r²SCAN": 5.0, "PBEsol": 5.47, "LDA": 5.5, "HSE06": 4.66}, "Hill_bulk_and_shear_moduli_GPa": {"r²SCAN+rVV10": [209, 105]}, "gap_eV": {"r²SCAN+rVV10": 3.16, "r²SCAN": 3.16, "PBEsol": 2.78, "LDA": 2.78, "HSE06": 4.15}, "lattice_constants_A": {"r²SCAN+rVV10": [5.264, 5.076, 5.161], "r²SCAN": [5.291, 5.097, 5.161], "PBEsol": [5.267, 5.079, 5.155], "LDA": [5.217, 5.035, 5.12], "HSE06": [5.293, 5.104, 5.153]}, "what_explains_them_in_r²SCAN+rVV10": {"angles_deg": [90.0, 90.0, 99.4], "volume_per_cation_site_A3": 34.02, "density_g_per_cm3": 9.739, "by_element": {"Nb": {"coordination": 6.5, "bond_A": 2.069, "bader_charge_e": 2.76, "mean_born_charge_e": 6.0, "shift_against_O_pm_per_MV_per_cm": 0.8}, "Hf": {"coordination": 6.7, "bond_A": 2.126, "bader_charge_e": 2.71, "mean_born_charge_e": 5.22, "shift_against_O_pm_per_MV_per_cm": 0.52}, "O": {"coordination": 3.4, "bond_A": 2.12, "bader_charge_e": -1.34, "mean_born_charge_e": -2.63}, "N": {"coordination": 3.7, "bond_A": 2.108, "bader_charge_e": -1.59, "mean_born_charge_e": -3.15, "shift_against_O_pm_per_MV_per_cm": 0.04}}, "largest_shear_stress_that_the_held_shape_leaves_GPa": 0.2, "vacancies'_and_guest_anions'_sites": [{"what": "N", "bonded_sites": ["Hf", "Hf", "Hf", "Nb"], "nearest_dopant_A": 2.1}, {"what": "N", "bonded_sites": ["Hf", "Hf", "Nb", "Nb"], "nearest_dopant_A": 2.1}, {"what": "N", "bonded_sites": ["Hf", "Hf", "Nb", "Nb"], "nearest_dopant_A": 2.1}, {"what": "N", "bonded_sites": ["Hf", "Hf", "Nb", "Nb"], "nearest_dopant_A": 2.2}], "effective_polar_frequency_per_cm": 345, "ions'_part_of_the_permittivity_33": {"linear": 16.5, "between fields of ±1 MV/cm": 16.6}}}}, "changes": {"from": "HfO2, stress-free", "the polar phase's mean static permittivity": {"r²SCAN+rVV10": 2.5, "r²SCAN": 2.7, "PBEsol": 2.5, "LDA": 2.2, "HSE06": 2.6, "methods_agree_on_the_sign": "yes"}, "the polar phase's e33, in C/m²": {"r²SCAN+rVV10": 0.19, "r²SCAN": 0.15, "PBEsol": 0.2, "LDA": 0.21, "HSE06": 0.13, "methods_agree_on_the_sign": "yes"}, "the polar phase's d33 with its plane clamped, in pm/V": {"r²SCAN+rVV10": 0.51, "r²SCAN": 0.42, "PBEsol": 0.56, "LDA": 0.61, "HSE06": 0.33, "methods_agree_on_the_sign": "yes"}, "the tetragonal phase's mean static permittivity": {"r²SCAN+rVV10": -31.1, "r²SCAN": -77.9, "PBEsol": -40.1, "LDA": -1.6, "HSE06": -41.2, "methods_agree_on_the_sign": "yes"}, "the monoclinic phase's mean static permittivity": {"r²SCAN+rVV10": 2.3, "r²SCAN": 2.4, "PBEsol": 2.4, "LDA": 2.0, "HSE06": 2.3, "methods_agree_on_the_sign": "yes"}}, "r²SCAN+rVV10_structure_of_the_polar_phase": {"cell_A": [[10.448, 0.0, 0.0], [0.0, 10.001, 0.0], [0.0, 0.0, 10.077]], "fractional_positions": {"Nb": "0.9799 0.9854 0.0045; 0.7603 0.4861 0.7468; 0.4892 0.4795 0.4986; 0.5148 0.2688 0.2600", "Hf": "0.9835 0.9914 0.5000; 0.0148 0.7579 0.7485; 0.0160 0.7607 0.2492; 0.9826 0.4922 0.9976; 0.9852 0.4921 0.5007; 0.0153 0.2558 0.7492; 0.0156 0.2595 0.2515; 0.7647 0.9917 0.7484; 0.7675 0.9913 0.2481; 0.7360 0.7612 0.0021; 0.7338 0.7572 0.4971; 0.7672 0.4920 0.2508; 0.7303 0.2593 0.0038; 0.7326 0.2636 0.5004; 0.4847 0.9929 0.9986; 0.4857 0.9928 0.4997; 0.5134 0.7563 0.7456; 0.5165 0.7599 0.2497; 0.4834 0.4927 0.0022; 0.5188 0.2608 0.7523; 0.2663 0.9919 0.7486; 0.2669 0.9931 0.2487; 0.2343 0.7576 0.0003; 0.2358 0.7572 0.4977; 0.2662 0.4922 0.7492; 0.2688 0.4894 0.2527; 0.2336 0.2570 0.9987; 0.2363 0.2607 0.4989", "O": "0.8651 0.8541 0.8710; 0.8831 0.8547 0.6234; 0.8670 0.8554 0.3749; 0.9339 0.5862 0.8142; 0.8157 0.5894 0.5722; 0.9341 0.5907 0.3209; 0.8151 0.5878 0.0658; 0.8592 0.3572 0.8702; 0.8839 0.3577 0.6259; 0.8697 0.3553 0.3750; 0.8832 0.3537 0.1229; 0.9328 0.0876 0.8256; 0.8168 0.0912 0.5727; 0.9309 0.0924 0.3226; 0.8182 0.0913 0.0660; 0.6153 0.8876 0.8723; 0.6333 0.8909 0.6231; 0.6179 0.8980 0.3734; 0.6324 0.8986 0.1226; 0.6870 0.6509 0.8091; 0.5607 0.6580 0.5567; 0.6876 0.6658 0.3124; 0.5669 0.6623 0.0669; 0.6182 0.3968 0.8794; 0.6300 0.3958 0.1283; 0.6813 0.1573 0.8254; 0.5689 0.1589 0.5735; 0.6801 0.1651 0.3151; 0.5633 0.1636 0.0722; 0.3644 0.8543 0.8726; 0.3844 0.8550 0.6231; 0.3679 0.8603 0.3737; 0.3839 0.8550 0.1233; 0.4345 0.5890 0.8199; 0.3177 0.5875 0.5688; 0.4348 0.5931 0.3214; 0.3168 0.5879 0.0692; 0.3659 0.3550 0.8762; 0.3854 0.3557 0.6265; 0.3865 0.3526 0.1264; 0.4341 0.0884 0.8174; 0.3170 0.0894 0.5677; 0.4378 0.0961 0.3162; 0.3152 0.0881 0.0666; 0.1103 0.8956 0.8790; 0.1342 0.8939 0.6258; 0.1174 0.8968 0.3743; 0.1355 0.8955 0.1235; 0.1835 0.6612 0.8185; 0.0672 0.6616 0.5677; 0.1862 0.6617 0.3181; 0.0679 0.6571 0.0690; 0.1139 0.3921 0.8745; 0.1340 0.3949 0.6253; 0.1171 0.3959 0.3751; 0.1340 0.3890 0.1244; 0.1836 0.1601 0.8182; 0.0656 0.1603 0.5705; 0.1833 0.1608 0.3181; 0.0627 0.1491 0.0694", "N": "0.8881 0.8611 0.1187; 0.6343 0.4036 0.6298; 0.6146 0.3986 0.3756; 0.3745 0.3544 0.3763"}}, "notes_on_the_results": {"doubts": ["In every method the tetragonal cell has distorted with the cell's own period, and only 61 to 79% of the Hf and Zr that could have eight bonds keep them. That can halve its permittivity."]}, "run_times": ["one phase's search with PET-MAD, and its r²SCAN+rVV10 relaxations in our DFT code, 6 runs (96 atoms): 877 to 5,203 s each on 8 vCPUs (AMD EPYC).", "r²SCAN+rVV10 relaxations and responses to fields and strains, for 3 phases, in our DFT code (96 atoms): 13,499 s on 16 vCPUs (Intel Xeon Platinum 8259CL).", "the phases relaxed again in r²SCAN, in our DFT code, with steps from PET-MAD (96 atoms): 209 s on 8 vCPUs (AMD EPYC).", "r²SCAN relaxations and responses to fields and strains, for 3 phases, in our DFT code (96 atoms): 4,622 s on 16 vCPUs (Intel Xeon Platinum 8124M).", "the phases relaxed again in PBEsol, in our DFT code, with steps from PET-MAD (96 atoms): 180 s on 8 vCPUs (AMD EPYC).", "PBEsol relaxations and responses to fields and strains, for 3 phases, in our DFT code (96 atoms): 2,259 s on 16 vCPUs (Intel Xeon 6975P-C).", "the phases relaxed again in LDA, in our DFT code, with steps from PET-MAD (96 atoms): 166 s on 8 vCPUs (AMD EPYC).", "LDA relaxations and responses to fields and strains, for 3 phases, in our DFT code (96 atoms): 4,077 s on 16 vCPUs (Intel Xeon).", "HSE06 relaxations and responses to fields and strains, for 3 phases, in our DFT code (96 atoms): 557 s on one H100."]}